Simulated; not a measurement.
{"formula": "TaCrAl", "space_group": "Amm2", "property": "plasma frequency and Fermi velocity", "method": {"name": "r²SCAN", "program": "The DFT code and BoltzTraP2 26.3.1", "known_error": "In our tests on 28 metals, its plasma frequencies missed the measured ones by 13% in the median and were mostly too high, most of all in the magnets Fe and FeSn, at 1.7 and 2.6 times the measured."}, "notes": ["BoltzTraP2 interpolated the bands from 1260 irreducible k-points. The sums over the Fermi surface are at 300 K, without spin–orbit coupling, averaged over magnetic domains. The plasma frequency is Drude's, unscreened. All electrons are taken to have one mean free path λ, which isn't calculated. Correlations that make electrons heavier are left out.", "These are the figures of the magnetic order that is given, and can change much with that order.", "The remaining notes are on the crystal's structure and ground state.", "r²SCAN puts the magnetic metals Cr, Fe and Co too low in energy beside many of their compounds, so one that has been made can seem unstable, most of all where that element is among its competing phases.", "r²SCAN can give a metal moments that are too large, or that the real one lacks, and can choose the wrong order."], "structure": {"cell": {"a": 8.261, "b": 4.987, "c": 8.587}, "sites": [["Ta", "4c", 0.1817, 0, 0], ["Ta", "4c", 0.3045, 0, 0.3313], ["Cr", "2a", 0, 0, 0.4955], ["Cr", "2b", 0.5, 0, 0.8334], ["Cr", "4d", 0, 0.2345, 0.2592], ["Al", "4c", 0.2421, 0, 0.6712], ["Al", "4e", 0.5, 0.2447, 0.0788]], "relaxed_in": "r²SCAN", "starting_structure": "a calculated one, made by putting other elements into a structure from the Materials Project or the Crystallography Open Database and relaxing it with the learned potential PET-OMat"}, "values": {"plasma_frequency_eV": 1.51, "rms_fermi_velocity_1e5_m_per_s": 1.5, "resistivity_times_mean_free_path_1e-16_ohm_m2": 35.2, "lowest_plasma_frequency_eV": 1.39, "highest_plasma_frequency_eV": 1.58, "resistivity_times_mean_free_path_along_best_axis_1e-16_ohm_m2": 31.9, "resistivity_times_mean_free_path_along_worst_axis_1e-16_ohm_m2": 40.6}, "ground_state": {"method": "r²SCAN", "program": "dft", "energy_above_hull_meV_per_atom": 68, "magnetic_order": "antiferromagnetic"}, "notes_on_the_results": {"notes": ["The plasma frequency is 1.58 eV along b, 1.55 along a and 1.39 along c, with a root mean square of 1.51. On their own k-mesh, these sums have 0.57 states per eV and atom at the Fermi level.", "The resistivity times λ is 31.9 × 10⁻¹⁶ Ω m² along b, 34.1 along a and 40.6 along c, with a harmonic mean of 35.2."]}, "run_times": {"this_property": ["r²SCAN single point with band energies, 11 runs (24 atoms, 240 k-points, spin-polarised): from 83 s (bands at 73 k-points) to 4.1 min (bands at 320 k-points) on 16 vCPUs (AMD EPYC), summing to 32 min.", "BoltzTraP2, band interpolation and Boltzmann transport, 4 runs (24 atoms, 18 bands): from 5 s (73 irreducible k-points) to 13 s (1,260 irreducible k-points) on 4 vCPUs (AMD EPYC), summing to 31 s.", "Together these used 8.7 vCPU-hours."]}}